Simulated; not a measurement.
{"formula": "CuGaI4", "space_group": "I-4", "property": "dielectric response", "method": {"name": "r²SCAN perturbation theory for the field, and r²SCAN+rVV10 finite displacements for the vibrations, at 0 K", "program": "dft", "known_error": "In our tests against measurements, in r²SCAN, electronic permittivities under 5, in transition metals' compounds, were typically 10% off (4 crystals), and static ones under 20 were 4% off (85, mostly measured at room temperature)."}, "notes": ["Our six compounds of Cu had electronic permittivities 15 to 38% too high.", "The indices and the reflectance, at normal incidence, hold well below the gap and above the vibrations, and the polarisability is by Clausius and Mossotti's relation. A single permittivity is a mean over directions, and the single index and the reflectance follow from the mean electronic permittivity. The principal indices are listed lowest first, and the birefringence is their spread.", "Tensors have x along a and y in the plane of a and b, and a Born tensor is that of the atom at its site's listed position, with a row for each direction of the field.", "The listed frequencies are harmonic, at Γ and transverse, with each degenerate set given once. Stability away from Γ wasn't calculated.", "The static permittivity is for a cell that keeps its shape, so it leaves out any part from a piezoelectric strain.", "The values leave out spin–orbit coupling.", "The remaining notes are on the crystal's structure and ground state.", "r²SCAN+rVV10 puts Cu's and Ag's filled d levels too high, so such a compound's gap is typically 1 to 2 eV too narrow, and can close.", "With spin–orbit coupling a gap in r²SCAN+rVV10 is usually too narrow, so it needn't be nearer the real one than the gap without."], "structure": {"cell": {"a": 6.07, "c": 11.472}, "sites": [["Cu", "2a", 0, 0, 0], ["Ga", "2c", 0, 0.5, 0.25], ["I", "8g", 0.2439, 0.2492, 0.3772]], "relaxed_in": "r²SCAN+rVV10", "starting_structure": "a measured one from the Crystallography Open Database"}, "values": {"static_permittivity": 6.18, "electronic_permittivity": 4.87, "ionic_permittivity": 1.31, "refractive_index": 2.21, "principal_refractive_indices": [2.17, 2.17, 2.275], "birefringence": 0.105, "reflectance_below_the_gap": 0.141, "electronic_polarisability_Å3_per_formula_unit": 28.4, "static_permittivity_tensor": [[5.84, 0, 0], [0, 5.84, 0], [0, 0, 6.86]], "electronic_permittivity_tensor": [[4.71, 0, 0], [0, 4.71, 0], [0, 0, 5.18]], "born_charges_e": [{"site": "Cu", "mean": 0.91, "tensor": [[0.92, -0.05, 0], [0.05, 0.92, 0], [0, 0, 0.91]]}, {"site": "Ga", "mean": 2.63, "tensor": [[2.48, -0.46, 0], [0.46, 2.48, 0], [0, 0, 2.94]]}, {"site": "I", "mean": -0.89, "tensor": [[-0.93, 0.38, -0.4], [0.13, -0.77, 0.14], [-0.49, 0.35, -0.96]]}], "infrared_active_frequencies_cm-1": [45, 65, 69, 86, 137, 142, 209, 213], "permittivity_that_each_adds": [0.13, 0.2, 0.09, 0.02, 0.08, 0.17, 0.26, 0.36], "other_optical_frequencies_cm-1": [65, 106, 142], "highest_polar_longitudinal_frequency_cm-1": 226}, "ground_state": {"method": "r²SCAN+rVV10", "program": "dft", "energy_above_hull_meV_per_atom": 0, "magnetic_order": "none"}, "notes_on_the_results": {"notes": ["Of the 1.31 that the ions add to the mean permittivity, 0.36 comes from the vibration at 213 cm⁻¹ (kinetic energy 69% Ga and 30% I), 0.26 from that at 209 cm⁻¹ (70% Ga and 30% I) and 0.20 from that at 65 cm⁻¹ (68% I and 29% Cu). The lowest vibration that adds 0.1 or more is at 45 cm⁻¹ (90% I), and adds 0.13. The polar vibrations' mean frequency, weighted by what each adds and taken over inverse squares, is 91 cm⁻¹.", "The lowest optical vibration's kinetic energy is 90% I, and the highest one's 69% Ga and 30% I."]}, "run_times": {"this_property": ["r²SCAN+rVV10 finite-difference Γ-point phonons with their ground state (6 atoms, 75 k-points): 32 s on 16 vCPUs (AMD EPYC).", "r²SCAN DFPT permittivity and Born charges with their ground state (6 atoms, 75 k-points, further k-points of its own for the field's response): 23 s on 16 vCPUs (AMD EPYC).", "Together these used 15 vCPU-minutes."]}}